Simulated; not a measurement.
{"formula": "Ba3MgTa2O9", "space_group": "P-3m1", "property": "point defect", "of": {"defect": "W on Ta's site"}, "method": {"name": "r²SCAN supercell at one k-point, searched from several starting structures in PBEsol, relaxed in VASP, given its energies by single points in our DFT code, corrected for its size, and set against HSE06's band edges", "program": "VASP 6.6.1 for the supercells' structures, with our DFT code for their energies, our DFT code for the band edges and the permittivity, and pydefect 0.10.1 for the correction", "known_error": "Twenty donors' levels were 0.15 eV from measured ones on average, but the seven deeper than 0.1 eV were 0.4 off and the worst 1.4; formation energies were 0.5 eV off for Schottky and Frenkel pairs, nearly all in halides, and a like calculation of neutral oxygen vacancies was 0.8 eV off. All those tests but the oxygen vacancies' had VASP's energies for the supercells, and not our DFT code's. The cells weren't relaxed again in our DFT code, which would usually change the energies only slightly. A capture's relaxation and emission peak are more sensitive to that."}, "notes": ["Charges from +1 to −3 were calculated, in a supercell of 90 atoms whose images lie 10.0 Å apart. There, at one mean-value k-point, away from Γ, VASP relaxed 21 defect structures with PBEsol, and then, with r²SCAN, the best at each charge that the defect held. A relaxation stops, often at its first step in the second functional, once it is predicted to gain under 4 meV more in the first or 8 meV in the second, and that gain is counted. One that runs out of steps may have up to 50 meV left. The size correction (after Kumagai and Oba) uses a static permittivity of 23 to 30 by axis.", "Each charge's spin was chosen at a k-point that splits degenerate levels, and in PBEsol unless another came close there, so a higher one may be the true one. Only the nearest neighbours are listed, so longer bonds may be left out. In such a compound of Ta, HSE06's gap may be too wide as well as too narrow, and the levels' depths err with it. The edges' error also passes into the formation energies of charged states, and of those with a shallow or localised carrier.", "Spin–orbit coupling is left out, though it is strong in the 5d shell of W, so any level or spin that involves that shell is less sure.", "The remaining notes are on the crystal's structure and ground state.", "In a wide-gap oxide of Ti, V, Nb, Ta, Mo or W, the gap in r²SCAN is typically 0 to 15% below the measured edge of absorption, by our tests."], "caution": "Some of these results are doubtful; see the notes after them.", "structure": {"cell": {"a": 5.781, "c": 7.103}, "sites": [["Ba", "1a", 0, 0, 0], ["Ba", "2d", "1/3", "2/3", 0.3363], ["Mg", "1b", 0, 0, 0.5], ["Ta", "2d", "1/3", "2/3", 0.823], ["O", "3e", 0.5, 0, 0], ["O", "6i", 0.1719, 0.8281, 0.6752]], "relaxed_in": "r²SCAN", "starting_structure": "a measured one from the Crystallography Open Database"}, "values": {"host_band_gap_eV": 4.86, "stable_charges": [1, 0, -1, -2], "further_charges_may_be_stable": true, "transition_levels": [{"charges": "+1/0", "above_valence_band_eV": 3.89, "below_conduction_band_eV": 0.96}, {"charges": "0/-1", "above_valence_band_eV": 4.27, "below_conduction_band_eV": 0.59}, {"charges": "-1/-2", "above_valence_band_eV": 4.56, "below_conduction_band_eV": 0.29}], "formation_energy_with_fermi_level_at_valence_band_top_eV": {"+1": -3.24, "0": 0.66, "-1": 4.92, "-2": 9.49}, "formation_energy_with_fermi_level_in_mid_gap_eV": -0.81, "growth_for_these_energies": {"favours_the_defect": "most", "chemical_potentials_from_elements_at_0_K_eV": {"W": 0.0, "Ta": -2.98}, "in_equilibrium_with": ["elemental W", "solid Ba₃W₂O₉ from the Materials Project", "solid Ba₂MgWO₆ from the Materials Project"]}, "unpaired_electrons": {"+1": 0, "0": 1, "-1": 2, "-2": 3}, "capture_of_a_carrier": {"charge_before": 0, "captures": "hole", "zero_phonon_line_eV": 3.89, "relaxation_energy_eV": 0.95, "mean_phonon_energy_meV": 79, "huang_rhys_factor": 12.0, "classical_barrier_to_nonradiative_capture_eV": 2.26, "emission_peak_if_radiative_eV": 2.94, "emission_width_at_300_K_eV": 0.68}}, "ground_state": {"method": "r²SCAN", "program": "our DFT code", "energy_above_hull_meV_per_atom": 0, "magnetic_order": "none"}, "notes_on_the_results": {"notes": ["Aligned by the mean electrostatic potential, HSE06's valence-band top lies 0.75 eV below r²SCAN's, and its conduction-band bottom 0.28 eV above r²SCAN's, whose gap is 3.83 eV with the supercell's settings. These values leave out spin–orbit coupling, which narrows the ground state's gap by 0.09 eV. Unless it is said below, a deep level stays put while those edges move, so its depth changes by that edge's shift.", "The formation energies and levels are from single points in our DFT code with r²SCAN, at the same k-point, on the structures that VASP relaxed: the perfect cell's and the defect's at charges of +1, 0, −1, −2 and −3. The elements' energies are our DFT code's too, as the chemical potentials are. The structures, the spins, the orbitals that decide which states count and the relaxation that follows a capture are VASP's. So are r²SCAN's own gap and band edges above, and the energy by which the perfect crystal traps a carrier, which therefore compares only roughly with the energies here.", "At a charge of +1, it has 6 O at 1.88 to 2.01 Å, where Ta had 6 O at 1.93 to 2.09 Å. At a charge of 0, with one unpaired electron and 75% of the atoms' spin on one W, it has 6 O at 1.87 to 2.09 Å, where Ta had 6 O at 1.93 to 2.09 Å. At a charge of −1, with two unpaired electrons and 77% of the atoms' spin on one W, it has 6 O at 1.96 to 2.11 Å, where Ta had 6 O at 1.93 to 2.09 Å. At a charge of −2, with three unpaired electrons and 74% of the atoms' spin on one W, it has 6 O at 2.04 to 2.13 Å, where Ta had 6 O at 1.93 to 2.09 Å.", "At a charge of 0 the defect can capture a hole from the valence-band top, which frees 3.89 eV. The atoms then move, by 1.8 amu^½ Å in mass-weighted distance, and give 0.95 eV to phonons, so the emission peaks at 2.94 eV. Of that relaxation, 0.34 eV is the correction for the cell's size, mostly for the ions' polarisation beyond it. The motion and its forces are only those within the cell. By the forces that set off that motion, the phonons' mean energy is 79 meV, and so the Huang–Rhys factor is 12. That makes the band 0.65 eV wide at half its height in the cold, and 0.68 eV at 300 K. The two states' parabolas cross 2.3 eV up, which is the classical barrier to capture without light. Any error in HSE06's gap passes into these energies. Stiff modes rule the phonons' mean energy, so the Huang–Rhys factor is a lower bound. This isn't the light of a transition within W's own d or f shells, which wasn't calculated. The hole is taken from its band's edge, though by this method it first traps itself in this crystal, by 0.50 eV, which would lower the zero-phonon line by as much. In our tests in GaN, this method's emission peaks were 0.15 to 0.9 eV too low.", "Where W has a partly filled d or f shell, its levels are less sure, since r²SCAN misplaces such a shell. At a charge of −3 a state with four unpaired electrons lay lowest in PBEsol, but had some of its charge in a band. So the one that was kept, with no unpaired electrons, may be an excited state, and that charge more stable than it seems. That near the conduction-band bottom, and at so high a charge, (−1/−2) may not lie in the gap at all, given the error of the correction for the cell's size.", "These numbers aren't settled, and are only for information. With the Fermi level at the valence-band top, the formation energy came out at 15.55 eV at a charge of −3.", "O₂ is taken as no richer than at 1000 K and 1 bar, and all else is at 0 K. With the Fermi level less than 3.24 eV above the valence-band top, or less than 0.11 eV below the conduction-band bottom, its energy is below zero, so it would form until it had pushed the Fermi level back."]}, "run_times": {"this_property": ["Our DFT code, r²SCAN single point (15 atoms, 4×4×4 k-mesh): 9 s on 4 vCPUs (AMD EPYC).", "Our DFT code, HSE06 single point with band energies (15 atoms, 36 k-points, bands at 1 k-point): 26 s on 16 vCPUs (AMD EPYC).", "Our DFT code, r²SCAN single point with band energies (15 atoms, 100 k-points, bands at 4 k-points): 12 s on 4 vCPUs (AMD EPYC).", "Our DFT code, r²SCAN DFPT Γ-point phonons, permittivity and Born charges with their ground state (15 atoms, 4×4×4 k-mesh, further k-points of its own for the field's response): 30 s on 16 vCPUs (AMD EPYC).", "pydefect, finite-size charge corrections, 26 runs: 2 to 3 s each on 4 vCPUs, summing to 63 s.", "Our DFT code, r²SCAN single point, 6 runs (90 atoms, 1 k-point): from 27 s to 2.6 min (spin-polarised) on 4 vCPUs (Intel Xeon), summing to 8.8 min.", "Its runs, timed or not, include those on the perfect crystal, and any on an element, but not those behind its hull of competing phases."]}}